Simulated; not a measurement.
{"formula": "Sr2Mg3H10", "space_group": "C2/m", "property": "lattice thermal conductivity", "of": {"temperature_K": 300}, "method": {"name": "harmonic phonons by finite displacements in r²SCAN", "program": "Our DFT code for the forces and phonopy 4.13 for the interpolation, with our own scripts for the force constants and sums", "known_error": "In our tests of r²SCAN, 11 of 136 crystals with a measured structure had an imaginary mode, and in 7 crystals whose lowest mode was at 20i to 73i cm⁻¹, VASP's lay within 9 cm⁻¹ of it."}, "notes": ["Wavevectors q are in the reciprocal axes of the conventional cell.", "The remaining notes are on the crystal's structure and ground state.", "The gap in r²SCAN is typically 20 to 30% too narrow, by our tests."], "caution": "Some of these results are doubtful; see the notes after them.", "structure": {"cell": {"a": 17.508, "b": 5.68, "c": 7.419, "beta": 111.31}, "sites": [["Sr", "4i", 0.1161, 0, 0.7211], ["Sr", "4i", 0.2196, 0, 0.3145], ["Mg", "4g", 0, 0.2428, 0], ["Mg", "4i", 0.3251, 0, 0.9805], ["Mg", "4i", 0.4247, 0, 0.5515], ["H", "4e", 0.25, 0.25, 0], ["H", "4h", 0, 0.2695, 0.5], ["H", "4i", 0.0157, 0, 0.1886], ["H", "4i", 0.262, 0, 0.7124], ["H", "4i", 0.3645, 0, 0.2574], ["H", "4i", 0.4791, 0, 0.8224], ["H", "8j", 0.1134, 0.2291, 0.0277], ["H", "8j", 0.1534, 0.2561, 0.4825]], "relaxed_in": "r²SCAN", "starting_structure": "a calculated one from the Materials Project"}, "values": {"conductivity_W_per_m_K": null}, "ground_state": {"method": "r²SCAN", "program": "our DFT code", "energy_above_hull_meV_per_atom": 1, "magnetic_order": "none"}, "notes_on_the_results": {"notes": ["No conductivity was calculated, since the Boltzmann equation needs every phonon to be real.", "There are imaginary modes at 4 of the 6 wavevectors that were calculated. The lowest calculated mode is 160i cm⁻¹ at the zone-boundary point q = (1, 0, 0). It has 72% of its kinetic energy on H and 24% on Sr. H moves furthest. So the crystal would distort at 0 K, unless zero-point motion prevents it. Heat can make such a structure stable, which harmonic phonons can't show."]}, "run_times": {"this_property": ["Our DFT code, r²SCAN single point (30 atoms, 48 k-points): 19 s on 4 vCPUs (AMD EPYC).", "Our DFT code, r²SCAN single point, 233 runs: from 5 s (30 atoms, 48 k-points) to 27 s (60 atoms, 24 k-points) on 16 vCPUs, summing to 63 min.", "Our DFT code, r²SCAN DFPT permittivity and Born charges with their ground state (30 atoms, 36 k-points, further k-points of its own for the field's response): 15 s on 16 vCPUs (AMD EPYC).", "phonopy, phonon spectrum and thermal properties from given force constants (30 atoms): 58 s on 4 vCPUs (Intel Xeon).", "phonopy, phonon density of states from given force constants (30 atoms): 22 s on 4 vCPUs (Intel Xeon).", "Together these used 17 vCPU-hours."]}}